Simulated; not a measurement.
{"formula": "Ni2MnSe3", "space_group": "P2_1/m", "property": "magnetic ground state among collinear orders", "method": {"name": "r²SCAN+rVV10", "program": "dft", "known_error": "On metals of V to Ni other than oxides and halides in our tests, it told rightly whether a magnet has a net moment or is an antiferromagnet in 82 of 96, made strong magnets' net moments 14% too large on average, and gave moments to 13 of 22 that have no magnetic order. Its competing phases and elements may have used any of our builds. Put on one zero, their energies agreed within 0.13 meV per atom in nine of ten, but about one magnetic run in fifty ended in another state."}, "notes": ["The moments are spins alone, and a site's is that within a sphere whose radius is about 0.4 of its atom's shortest bond.", "A label such as Ni1 counts that element's sites, in the structure's order.", "Plain r²SCAN's moments in the antiferromagnetic metals that we tested were about right where the measured ones are large, but 1 to 2 μB too high where those are about 2 μB or less. Plain r²SCAN also gives moments, small or large, to many metals that have no magnetic order.", "Without a U, r²SCAN+rVV10 can turn an insulating sulfide or selenide with moments into a metal, as r²SCAN did GaV₄S₈ in our tests, though most such metals had no gap in HSE06 either."], "caution": "Some of these results are doubtful; see the notes after them.", "structure": {"cell": {"a": 6.741, "b": 3.603, "c": 9.504, "beta": 101.11}, "sites": [["Ni", "2e", 0.0547, 0.25, 0.4223], ["Ni", "2e", 0.5964, 0.25, 0.0855], ["Mn", "2e", 0.2207, 0.25, 0.7012], ["Se", "2e", 0.5717, 0.25, 0.8338], ["Se", "2e", 0.7273, 0.25, 0.4986], ["Se", "2e", 0.9457, 0.25, 0.1735]], "relaxed_in": "r²SCAN+rVV10", "starting_structure": "a calculated one from the Open Quantum Materials Database"}, "values": {"magnetic_order": "antiferromagnetic", "kind_of_order_is_decided_in_this_method": true, "net_moment_μB_per_formula_unit": 0.0, "site_moments_μB": {"Ni1": [0.74, -0.74], "Ni2": [0.84, -0.84], "Mn": [3.67, -3.67], "Se1": [0.15, -0.15], "Se2": [0.13, -0.13], "Se3": [0.14, -0.14]}, "list_of_orders": [{"order": "the ground state's order (spins opposed in none of the Mn–Mn pairs at 3.58 Å, none at 4.73 Å, all at 6.16 Å and none at 6.39 Å)", "energy_meV_per_magnetic_atom": -4.4}, {"order": "parallel spins on Mn with Ni1 and Ni2 opposed", "energy_meV_per_magnetic_atom": 0}, {"order": "spins opposed in none of the Mn–Mn pairs at 3.58 Å, none at 4.73 Å, all at 6.16 Å and all at 6.39 Å (0.6 μB on Ni)", "energy_meV_per_magnetic_atom": 30}, {"order": "spins opposed in none of the Mn–Mn pairs at 3.58 Å, none at 4.73 Å, none at 6.16 Å and all at 6.39 Å (0.6 μB on Ni)", "energy_meV_per_magnetic_atom": 33}, {"order": "spins opposed in all of the Mn–Mn pairs at 3.58 Å, half at 4.73 Å, half at 6.16 Å and half at 6.39 Å (0.3 μB on only half of the Ni)", "energy_meV_per_magnetic_atom": 72}]}, "ground_state": {"method": "r²SCAN+rVV10", "program": "dft", "energy_above_hull_meV_per_atom": 110}, "notes_on_the_results": {"notes": ["By their coarse meshes of k-points, the list's energies can be several meV off.", "Spins are parallel out to 2.60 Å, and opposed in all of the Mn–Ni1 pairs at 2.67 Å and in all at 2.69 Å.", "This is the lowest state found from 34 collinear starts. The list's distances and energies, per Ni or Mn atom, are from rougher runs with fewer k-points, on the structure relaxed from parallel spins. With the two compared states relaxed and with the full k-points, this state lies 6.5 meV per Ni or Mn atom below the state whose large Mn spins are parallel. The list leaves out further states, from +49 up."]}}